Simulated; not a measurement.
{"formula": "La5GeBi2", "space_group": "Pbam", "property": "Bader charges", "method": {"name": "r²SCAN+rVV10, with Bader's analysis of the density", "program": "our DFT code", "known_error": "In our tests on over 100 crystals, our DFT code's and VASP's mean charges of an element differed by 0.01 e in the median, and by about 0.3 e at most, in perchlorates, where our DFT code's match a calculation with all the electrons."}, "notes": ["Sites are numbered by element in the order of the structure's list, and are given only where an element's atoms differ by 0.05 e or more.", "A Bader charge is not an oxidation state: in a salt it's usually smaller, and in an alloy it also counts how the atoms share the space.", "Our own script averages the atoms' charges, and gives any maximum of the density on a bond between two like atoms of a non-metal or metalloid to those atoms.", "Electrons between the atoms, as in an electride, count as an atom's unless the density has a maximum there.", "The values leave out spin–orbit coupling."], "caution": "The crystal's structure or ground state is in some doubt; see the notes after the results.", "values": {"mean_charges_e": {"La": 1.1, "Ge": -2.0, "Bi": -1.75}, "charges_of_unlike_sites_e": {"La1": 0.7, "La2": 1.28, "La3": 1.12}, "mean_basin_volumes_Å3": {"La": 28.1, "Ge": 36.6, "Bi": 43.7}}, "structure": {"cell": {"a": 8.614, "b": 13.128, "c": 4.677}, "sites": [["La", "2a", 0, 0, 0], ["La", "4g", 0.1363, 0.2935, 0], ["La", "4h", 0.2049, 0.5618, 0.5], ["Ge", "2c", 0, 0.5, 0], ["Bi", "4h", 0.0864, 0.8235, 0.5]], "relaxed_in": "r²SCAN+rVV10", "starting_structure": "a calculated one from the Alexandria database"}, "ground_state": {"method": "r²SCAN+rVV10", "program": "our DFT code", "energy_above_hull_meV_per_atom": 22, "magnetic_order": "antiferromagnetic"}, "notes_on_the_results": {"notes": ["The remaining notes are on the crystal's structure and ground state.", "The crystal lies 22 meV per atom above another structure of this formula, one built by analogy with a form of Ce₅GeBi₂, in space group Pnma.", "DFT often gives a metal weak moments that the real one lacks, so this one's may not be real."]}, "run_times": {"this_property": ["Our DFT code, r²SCAN+rVV10 single point with Bader charges, 2 runs (16 atoms, 180 k-points, spin-polarised): 5.9 to 6.5 min each on 16 vCPUs (Intel Xeon)."]}}